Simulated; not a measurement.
{"film": "amorphous In–Ga–Zn oxide (In:Ga:Zn = 10:1:1)", "defect": "an added water molecule", "series": "Water molecules in amorphous In–Ga–Zn oxide (In:Ga:Zn = 10:1:1), from site to site", "method": "Plane-wave PAW DFT in our DFT code, at the one k-point (¼, ¼, ¼) and at the film's own fixed lattice. r²SCAN found the structures, with the middle of a smooth cutoff at 330 eV in the searches and then at 540 eV. HSE06, DD-PBE0 and HISS are single points at those structures, at 510 eV. DD-PBE0 has 1/ε∞ = 0.25 of exact exchange, by the film's calculated ε∞, and HISS is a double range-separated hybrid. An even number of electrons was relaxed without spin, and then tested for a lower magnetic state in r²SCAN, but not in the hybrids. \"HSE06, relaxed\" is no single point, but has each structure converged again in HSE06. At each charge DFT relaxed starting structures about the site. Where a first round of those gave a form of the wanted sort, with an even number of electrons, a learned potential proposed more. The lowest form of that sort was taken, which needn't be the lowest in the cell. Where hops were searched, it then settled, step by step, into any lower minimum that it reaches with its charge kept, either over less than 0.2 eV or, if that minimum is no hop away, by a way no higher than its lowest hop. The film wasn't annealed about it. Only the neutral molecule was searched, whole or split into two hydroxyls. For those, each H in turn was also tried on every O within 6 Å of the chosen one, so they needn't be neighbours. The first starts lay within about 3.5 Å of the chosen O, and were followed wherever they relaxed to. No dispersion correction was added, which would lower a molecule's energy in the film. Its turning and rattling are treated as harmonic vibrations, which is crude in a wide void. A formation energy counts from the free molecule at rest. The edges are from a 2×2×2 mesh through Γ. Electrons that spread over more than a quarter of the atoms are the band's, and give no value. Atoms' charges and spins, lengths and harmonic wavenumbers are r²SCAN's, the last with all but the defect's own atoms held. A free energy adds the ideal gases, those atoms' modes and an O₂'s spin states, less the chosen O's three modes for each O of the film that those atoms include or replace, and no other change in the film's vibrations or edges. To see whether the glass itself had relaxed, each of r²SCAN's forms was undone and relaxed, which can miss a gain. A form one hop away wasn't, and may include one. It's the end of a hop that was recorded, and others may end lower. In, Ga and Zn count as bonded to O, F or N within 2.65, 2.35 and 2.5 Å, and to Cl within 0.35 more. Two anions are bonded within 2.1 Å, or 2.3 with Cl. A metal's count of O leaves out an added O₂. Its bond to O is broken or made if it passes that length by 0.15 Å on both sides. Coordinates are in Å from the middle of the defect's anions, or from the O that has most of a lone hole, as are a form's distances to the chosen site and to other forms. The film's change leaves out any atom that is added or taken out, with its bonds.", "film's_making": "The film is modelled by 7 cubic, periodic and stoichiometric cells of 177 atoms, with no surface and no hydrogen of their own. A learned potential cooled each from a melt, at 30 K/ps from 1,900 to 700 K, at no pressure. Most compositions were cooled more slowly, but those like this one then tend to crystallise. 1 more of this film's cells was dropped for beginning to crystallise. r²SCAN relaxed the cells to zero pressure, though a cube keeps a shear stress of about 1 GPa, and aged them: it put a vacancy (neutral, and +2) or a proton at each O, or a hydride beside each metal atom, relaxed, undid that and relaxed again, and kept any form that was over 0.04 eV lower with no O–O or metal–metal bond. A wider search can still find lower ones. A sputtered or ALD film isn't made so, and its structure may differ.", "known_errors": "At 30 sites of ten such defects in three compositions, r²SCAN's search was repeated with up to twice the starts and other random shakes. Of their 55 forms, 51 kept their energy within 0.05 eV. The other four differed by 0.3 to 0.5 eV (20 to 35% of r²SCAN's mean gap), two each way, so a search can miss a lower form. In cells four times as large, relaxed again in r²SCAN at the lower cutoff and with no new search, 55 formation energies moved by 0.13 eV, and 39 levels by 0.12 (root mean squares; both about 9% of that gap). Those of charged added O, of two holes and of two trapped electrons moved by up to 0.5. At the same structures, 16 r²SCAN levels differed in VASP by 0.04 eV, and 47 formation energies by 0.08 (root mean squares; 3 and 6% of that gap).", "lab_check": "No energy or level of this defect in an amorphous film was compared with a measurement, so those and their trends with composition are unchecked. In crystals, the enthalpies of making Zn(OH)₂, GaOOH and In(OH)₃ from their metals' oxides and water vapour were compared with measured ones, at 298 K and with r²SCAN's harmonic modes. HSE06's were 20% off (0.14 eV for each H₂O; a root mean square), within our bar of 0.2 eV, DD-PBE0's 19%, HISS's 18% and r²SCAN's 6%. HSE06's changes between metals were off by 97% of the measured changes (0.2 eV), which misses our bar of 50%, mostly as it binds GaOOH's water too weakly. The other hybrids' were about as far off, and r²SCAN's by 25%.", "cell": {"atoms": "In60 Ga6 Zn6 O105", "side_Å": 13.24, "film's_density_g/cm³": 6.57}, "site": "cell 3, site 117, an O that was chosen beside its cell's widest void", "cell's_gap_eV": {"r²SCAN": 0.88, "HSE06": 1.93, "DD-PBE0": 2.62, "HISS": 2.84, "HSE06, relaxed": 2.02}, "charges": [{"charge": "0", "starting_structures": "176", "it_is": "two hydroxyls", "its_anions": [{"atom": "O", "its_metals_(and_how_many_O_each_has)": "Zn at 2.11 Å (5 O), In at 2.16 Å (5 O), In at 2.26 Å (6 O)", "Bader_charge_e": -1.29}, {"atom": "O", "its_metals_(and_how_many_O_each_has)": "Zn at 2.10 Å (5 O), In at 2.14 Å (5 O), In at 2.39 Å (7 O)", "Bader_charge_e": -1.27}], "hydrogen": [{"nearest_O_Å": 0.971, "next_O_Å": 2.02, "between_those_O_Å": 2.96, "nearest_O's_metals": "Zn at 2.10 Å (5 O), In at 2.14 Å (5 O), In at 2.39 Å (7 O)", "other_H_Å": 3.588, "Bader_charge_e": 0.6}, {"nearest_O_Å": 1.012, "next_O_Å": 1.64, "between_those_O_Å": 2.64, "nearest_O's_metals": "Zn at 2.11 Å (5 O), In at 2.16 Å (5 O), In at 2.26 Å (6 O)", "other_H_Å": 3.588, "Bader_charge_e": 0.62}], "from_the_chosen_site_Å": 2.58, "film's_change": {"furthest_move": "O by 0.98 Å", "move_over_0.5_Å": "2 O", "bonds_broken": "1 In–O", "bonds_made": "1 In–O"}, "atoms_within_3.5_Å_xyz": "H 1.12 0.20 0.70; Zn -0.85 1.19 -0.22; O 0.41 0.53 1.34; O -0.41 -0.53 -1.34; O 1.97 -0.48 -0.53; H -1.19 -0.73 -1.88; In 0.83 -2.21 -0.85; O 0.48 2.23 -1.14; In -0.26 -1.22 2.42; O -2.74 0.56 -0.38; In 1.41 0.63 -2.37; O 0.11 -2.84 1.07; O -2.16 -0.54 2.10; O -1.75 2.88 0.83", "its_own_atoms'_wavenumbers_cm⁻¹": [3609, 2818, 1186, 1129, 929, 775, 459, 445, 388, 345, 299, 249], "formation_energy_eV": {"r²SCAN": -1.32, "HSE06": -0.96, "DD-PBE0": -0.98, "HISS": -1.13, "HSE06, relaxed": -0.94}, "to_add_for_a_free_energy_eV": {"against": "0.01 bar of H₂O", "100 °C": 0.86}, "lowest_form_of_the_other_sort": {"it_is": "a whole molecule", "its_anions": [{"atom": "O", "its_metals_(and_how_many_O_each_has)": "In at 2.20 Å (5 O)", "Bader_charge_e": -1.28}], "hydrogen": [{"nearest_O_Å": 1.004, "next_O_Å": 1.63, "between_those_O_Å": 2.57, "nearest_O's_metals": "In at 2.20 Å (5 O)", "other_H_Å": 1.506, "Bader_charge_e": 0.63}, {"nearest_O_Å": 1.03, "next_O_Å": 1.49, "between_those_O_Å": 2.51, "nearest_O's_metals": "In at 2.20 Å (5 O)", "other_H_Å": 1.506, "Bader_charge_e": 0.61}], "from_the_chosen_site_Å": 2.55, "film's_change": {"furthest_move": "O by 1.12 Å", "move_over_0.5_Å": "2 O and 1 In", "bonds_broken": "1 In–O", "bonds_made": "1 In–O"}, "atoms_within_3.5_Å_xyz": "O 0.00 0.00 0.00; H -0.87 -0.41 -0.30; H 0.33 0.23 -0.95; In 1.52 -1.42 0.71; O 0.87 0.42 -2.32; Zn -0.09 2.11 1.45; O -1.95 -0.93 -1.39; O 2.55 0.36 0.74; O -2.00 1.41 1.17; O 0.01 -2.86 0.29; In 2.24 1.63 -0.94; Zn -3.09 -0.14 0.63; O -1.74 2.20 -1.68; O 1.13 3.05 0.33; In -0.45 -1.19 -3.05; O 0.74 -1.92 2.64", "its_own_atoms'_wavenumbers_cm⁻¹": [3009, 2456, 1732, 1045, 879, 844, 420, 282, 241], "formation_energy_eV": {"r²SCAN": -0.28, "HSE06": 0.03, "DD-PBE0": 0.01, "HISS": -0.13, "HSE06, relaxed": 0.03}, "to_add_for_a_free_energy_eV": {"against": "0.01 bar of H₂O", "100 °C": 0.83}}}], "two_hydroxyls_over_the_whole_molecule_eV": {"r²SCAN": -1.04, "HSE06": -0.99, "DD-PBE0": -1.0, "HISS": -1.0, "HSE06, relaxed": -0.97}, "notes": ["In the form of the other sort, the film doesn't go back once the defect is undone, but in r²SCAN stays 0.18 eV over where it began."], "note_on_the_runs": "A run of rough relaxations has up to four, with the time of all and the steps of the longest.", "run_times": ["rough r²SCAN relaxations of a search, in our DFT code, 47 runs (177 to 180 atoms): 126 to 3,479 s each on 4 vCPUs (AMD EPYC, Intel Xeon).", "relaxations with a learned potential, and not DFT (180 atoms): 7 s on one shared H100.", "r²SCAN relaxation and single point, in our DFT code, 4 runs (177 to 180 atoms): 189 to 797 s each on 8 vCPUs (AMD EPYC, Intel Xeon).", "single points in HSE06, DD-PBE0, HISS, with the search for lower states, in our DFT code, 2 runs (180 atoms): 53 to 55 s each on one H100.", "HSE06 relaxation and single point, in our DFT code, 2 runs (180 atoms): 26 to 42 s each on one H100.", "r²SCAN force constants by finite differences, in our DFT code, 3 runs (177 to 180 atoms): 696 to 3,162 s each on 8 vCPUs (Intel Xeon).", "the molecule H₂O in each method, with its modes, in our DFT code (3 atoms): 188 s on 8 vCPUs (AMD EPYC).", "rough r²SCAN relaxations of a search, in our DFT code (177 atoms): 65 s on 8 vCPUs (AMD EPYC).", "single points in HSE06, DD-PBE0, HISS, with the search for lower states, in our DFT code (177 atoms): 40 s on one H200.", "HSE06 relaxation and single point, in our DFT code (177 atoms): 21 s on one H200.", "single points in r²SCAN, HSE06, DD-PBE0, HISS, with the search for lower states, in our DFT code (177 atoms): 129 s on one H200.", "single points in HSE06, with the search for lower states, in our DFT code (177 atoms): 39 s on one H200."]}